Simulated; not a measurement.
{"material": "amorphous Sn₇₉W₁₃Ga₈ oxide", "family": "amorphous oxide semiconductors", "design": {"base": "Sn", "second": "W", "second_percent": 13, "third": "Ga", "third_percent": 8, "fourth": null, "fourth_percent": 0}, "nominal_atomic_percent": {"Ga": 2.59, "O": 67.64, "Sn": 25.57, "W": 4.21}, "method": "One cell of this glass, which learned potentials quenched from the melt and DFT then relaxed. One cell's values scatter about the glass's. Springs kept the hot anions from pairing. So fast a quench leaves more disorder than a real glass has, and the composition may really crystallise or unmix. VASP then calculated the cells in r²SCAN+rVV10 at one k-point, without spin. A cell counts as relaxed if no force is over 0.15 eV/Å. A learned potential proposes how the ions follow a strain or a field, and directions in which it slides are pinned. That can leave one cell's modulus a fifth too high. The moduli are Voigt's averages, an upper bound. Neighbours are counted within 1.32 times the cation's usual distance to its three nearest anions, and their means are over the cations. The mean bond length averages each kind of bond's median. The formation energy is from the elements' crystals and molecules, whose runs had their own cutoff and k-meshes, with no correction. The electrons' responses are plain r²SCAN's. ε∞ is from our DFT code, by perturbation theory on a 3×3×3 mesh, with the cells as VASP had relaxed them. The ions' part of κ is VASP's, with Born charges from a finite field at one k-point. The spectrum is VASP's, of independent electrons on a 3×3×3 mesh, with the empty bands raised by HSE06's shift. Tauc's line is fitted where α is 30,000 to 200,000 per cm, and no gap is given where it ends well below the cells' lowest transitions. The index is at 633 nm, from our DFT code's ε∞, with that spectrum's dispersion.", "check_against_measurements": {"summary": "Against measurements on dense films and bulk glasses of oxides and oxynitrides, this method's mean error, and its root-mean-square error in a change, were: density 1% low and 5% (45 cases); Young's modulus 18% low and 21% (29 cases); index 1% high and 3% (34 cases); dielectric constant κ 3% low and 37% (76 cases); Tauc gap 13% low and 23% (31 cases, and 1 with no value). Over amorphous materials of all sorts, they were 1% high and 2% for 50 bond lengths, and 1% high and 13% for 53 coordination numbers. No formation energy or thermal conductivity was compared. Those cases had ε∞ from VASP's finite field at one k-point, so the index and κ with our DFT code's ε∞ haven't been compared with measurements.", "properties": {"density": {"bar": "met", "least_change_taken_as_resolved": "12%"}, "Young's modulus": {"bar": "missed, with an error in a change of 21% (23% among films), against a bar of 11% and 64% for predicting no change", "least_change_taken_as_resolved": "26%"}, "refractive index": {"bar": "missed, with an error in a change of 4.1% among films, against a bar of 3.5% and 19% for predicting no change", "least_change_taken_as_resolved": "7%"}, "dielectric constant κ": {"bar": "missed, with an error in a change of 37% (45% among films), against a bar of 15% and 90% for predicting no change", "least_change_taken_as_resolved": "57%"}, "mean bond length": {"bar": "missed, with an error in a change of 2.7% among films, against a bar of 2% and 22% for predicting no change", "least_change_taken_as_resolved": "4%"}, "mean coordination number": {"bar": "missed, with an error in a change of 13% (15% among films), against a bar of 10% and 69% for predicting no change", "least_change_taken_as_resolved": "17%"}}}, "atoms_in_the_cell": {"Ga": 4, "O": 68, "Sn": 25, "W": 4}, "density_g_per_cm3": 6.364, "youngs_modulus_gpa": 102.052, "mean_coordination": 5.636, "mean_bond_length_angstrom": 2.021, "formation_energy_ev_per_atom": -1.816, "static_dielectric_constant": 13.026, "refractive_index": 2.071, "tauc_gap_ev": 3.159, "bulk_modulus_gpa": 84.538, "shear_modulus_gpa": 39.287, "electronic_dielectric_constant": 4.103, "hse06_gap_between_levels_at_gamma_ev": 2.795, "failures": [], "structure_from_the_learned_potential": {"cubic_cell_side_angstrom": 11.017, "positions_angstrom": {"Ga": [[7.425, 0.56, 10.111], [9.506, 4.96, 6.132], [6.45, 10.988, 2.089], [9.72, 6.611, 0.719]], "O": [[0.08, 5.997, 6.974], [0.089, 8.76, 5.346], [2.882, 7.792, 5.616], [9.766, 10.416, 4.492], [5.871, 0.55, 6.964], [10.564, 0.726, 0.73], [3.121, 2.012, 7.646], [10.388, 0.792, 9.032], [1.875, 1.723, 10.236], [2.805, 9.888, 1.41], [1.733, 2.085, 4.711], [7.998, 5.129, 4.736], [2.095, 10.232, 4.35], [6.171, 4.239, 1.772], [1.4, 9.395, 7.932], [7.311, 5.54, 9.112], [2.273, 7.994, 10.486], [7.856, 1.784, 8.869], [10.145, 5.906, 9.839], [2.04, 1.418, 2.144], [10.241, 8.113, 8.165], [4.714, 8.139, 9.328], [4.564, 1.901, 9.854], [1.255, 3.69, 8.384], [9.037, 3.629, 7.502], [8.134, 1.569, 5.743], [6.079, 3.226, 6.986], [6.123, 6.725, 3.372], [8.364, 6.385, 6.747], [3.071, 6.984, 1.847], [8.318, 8.216, 4.553], [9.849, 4.113, 2.881], [3.153, 10.383, 9.682], [6.076, 10.497, 9.273], [5.315, 5.868, 6.05], [8.466, 5.322, 1.215], [10.896, 3.817, 5.574], [0.128, 1.187, 6.544], [3.948, 9.79, 7.389], [10.512, 6.677, 4.008], [9.241, 8.04, 1.961], [8.327, 10.018, 10.511], [7.192, 8.263, 8.475], [4.815, 3.185, 4.986], [1.975, 4.511, 3.077], [6.741, 0.053, 3.998], [0.545, 6.598, 1.181], [11.007, 9.182, 10.787], [4.255, 0.388, 4.841], [5.998, 8.652, 5.908], [8.368, 10.843, 2.157], [4.457, 9.233, 3.444], [8.76, 10.446, 7.486], [2.229, 6.99, 8.174], [0.591, 3.478, 0.93], [3.593, 3.662, 0.544], [2.145, 5.114, 10.265], [4.84, 1.082, 2.123], [7.331, 2.442, 3.441], [5.959, 9.367, 1.21], [2.76, 4.393, 6.102], [5.617, 6.973, 0.404], [4.267, 4.469, 8.305], [6.375, 3.65, 10.341], [8.177, 7.35, 10.658], [0.177, 9.352, 2.552], [6.815, 1.244, 0.648], [10.549, 1.583, 3.458]], "Sn": [[4.316, 0.521, 8.394], [8.727, 6.942, 8.663], [5.98, 1.564, 5.154], [3.068, 3.31, 9.493], [0.836, 5.628, 8.839], [4.013, 9.389, 5.422], [0.447, 3.441, 3.68], [10.621, 9.896, 8.846], [2.138, 5.177, 1.262], [3.357, 0.004, 2.955], [7.234, 3.651, 8.497], [6.533, 8.655, 10.384], [4.939, 7.758, 2.194], [1.485, 2.82, 6.574], [0.534, 0.301, 4.748], [8.637, 0.924, 3.85], [7.91, 4.283, 2.932], [9.293, 1.439, 7.414], [5.303, 2.595, 0.769], [1.533, 8.413, 1.296], [6.885, 9.838, 7.292], [1.162, 7.735, 6.603], [6.82, 5.438, 0.128], [6.938, 6.862, 5.208], [9.663, 9.875, 1.068]], "W": [[3.046, 8.692, 9.06], [0.987, 1.767, 0.744], [9.979, 8.306, 3.886], [4.533, 4.327, 6.461]]}}, "structure_relaxed_by_dft": {"cubic_cell_side_angstrom": 10.977, "positions_angstrom": {"Ga": [[7.417, 0.562, 10.083], [9.477, 4.941, 6.083], [6.415, 10.94, 2.094], [9.696, 6.574, 0.704]], "O": [[0.066, 5.965, 6.94], [0.099, 8.784, 5.343], [2.874, 7.755, 5.581], [9.679, 10.351, 4.489], [5.873, 0.558, 6.932], [10.507, 0.719, 0.739], [3.148, 2.011, 7.588], [10.345, 0.816, 9.035], [1.886, 1.715, 10.187], [2.753, 9.909, 1.406], [1.741, 2.025, 4.699], [7.96, 5.088, 4.728], [2.104, 10.176, 4.339], [6.133, 4.237, 1.769], [1.392, 9.369, 7.896], [7.273, 5.524, 9.06], [2.296, 7.979, 10.462], [7.812, 1.778, 8.818], [10.115, 5.88, 9.804], [2.012, 1.451, 2.14], [10.202, 8.093, 8.144], [4.713, 8.104, 9.259], [4.56, 1.9, 9.825], [1.243, 3.655, 8.359], [9.006, 3.633, 7.485], [8.135, 1.6, 5.718], [6.034, 3.2, 6.935], [6.125, 6.684, 3.354], [8.334, 6.373, 6.712], [3.071, 6.961, 1.861], [8.27, 8.188, 4.532], [9.805, 4.067, 2.907], [3.15, 10.349, 9.635], [6.061, 10.468, 9.238], [5.287, 5.864, 6.039], [8.454, 5.265, 1.193], [10.862, 3.757, 5.564], [0.149, 1.127, 6.549], [3.919, 9.779, 7.347], [10.478, 6.656, 4.085], [9.204, 7.99, 1.967], [8.318, 9.97, 10.456], [7.188, 8.25, 8.425], [4.778, 3.203, 4.939], [1.952, 4.501, 3.083], [6.714, 0.042, 4.012], [0.553, 6.575, 1.192], [0.006, 9.14, 10.765], [4.239, 0.412, 4.832], [5.975, 8.617, 5.879], [8.333, 10.801, 2.152], [4.448, 9.215, 3.41], [8.758, 10.423, 7.435], [2.225, 6.958, 8.136], [0.552, 3.487, 0.898], [3.572, 3.648, 0.567], [2.153, 5.12, 10.226], [4.816, 1.092, 2.119], [7.269, 2.429, 3.418], [5.937, 9.332, 1.188], [2.71, 4.395, 6.088], [5.58, 6.937, 0.393], [4.267, 4.46, 8.282], [6.362, 3.633, 10.304], [8.137, 7.323, 10.624], [0.169, 9.325, 2.567], [6.802, 1.251, 0.659], [10.516, 1.529, 3.452]], "Sn": [[4.327, 0.523, 8.365], [8.697, 6.913, 8.621], [5.96, 1.587, 5.138], [3.067, 3.31, 9.465], [0.836, 5.591, 8.796], [4.001, 9.358, 5.39], [0.458, 3.379, 3.67], [10.591, 9.874, 8.828], [2.141, 5.153, 1.267], [3.328, 0.048, 2.96], [7.184, 3.638, 8.448], [6.492, 8.623, 10.319], [4.944, 7.725, 2.187], [1.491, 2.77, 6.553], [0.509, 0.228, 4.753], [8.596, 0.927, 3.836], [7.869, 4.266, 2.918], [9.274, 1.462, 7.396], [5.287, 2.59, 0.773], [1.535, 8.392, 1.302], [6.889, 9.813, 7.234], [1.153, 7.698, 6.564], [6.803, 5.422, 0.118], [6.913, 6.829, 5.201], [9.621, 9.831, 1.068]], "W": [[3.035, 8.658, 9.007], [0.965, 1.772, 0.722], [9.936, 8.284, 3.875], [4.487, 4.321, 6.422]]}}, "run_times": ["r²SCAN response to a field in our DFT code, 4 runs (99 to 101 atoms): 32 to 42 s each on one H100."]}